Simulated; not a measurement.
{"formula": "HfAu9", "space_group": "C2/m", "property": "optical response and colour of a metal", "method": {"name": "r²SCAN", "program": "dft", "known_error": "In our tests on 21 metals, its reflectance near 633 nm missed the measured one by 4 percentage points in the median, but by 19 to 28 in copper, TiN and AuAl₂, and in an earlier test by 38 in VN."}, "notes": ["The spectrum is that of independent particles, without local fields or spin–orbit coupling. The free electrons' damping isn't calculated, but taken as 0.1 eV. The transitions between bands are smeared by 0.1 eV, and their lifetimes, which would smooth peaks and dips, are left out.", "A reflectance is a flat surface's at normal incidence, and the colour is that of its mirror reflection in daylight. They and ε are means over polarisations. The film is free-standing and has that mean ε, and the sunlight is AM1.5G. The sphere is far smaller than the wavelength, and a value for a range is a mean over photon energy.", "r²SCAN puts the filled d bands of Au too high, so any transitions from them begin too low, in a true metal by some tenths of an eV.", "The lowest plasmon is taken as the first energy at which ε₁ rises through zero with an ε₂ under 2, or under 5 if that zero is sharp."], "values": {"unscreened_plasma_energy_of_free_electrons_eV": 4.7, "least_unscreened_plasma_energy_over_polarisations_eV": 4.23, "polarisation_of_plasmon_and_onset": "in the direction in which the crystal conducts best", "lowest_plasmon_eV": null, "interband_onset_eV": null, "reflectance_percent": {"450 nm": 56, "550 nm": 58, "633 nm": 63, "650 nm": 64}, "permittivity_at_633_nm": {"ε1": -8.4, "ε2": 19}, "interband_ε2": {"0.5 eV": 68, "0.75 eV": 52, "1 eV": 45, "1.25 eV": 38, "1.5 eV": 33, "2 eV": 19, "3 eV": 11, "5 eV": 7.0}, "plasmonic_quality_−ε1/ε2_at_633_nm": 0.43, "colour_CIELAB": {"L*": 81, "a*": 3, "b*": 3, "C*": 4}, "sunlight_absorbed_by_an_opaque_piece_percent": 36, "daylight_through_a_10_nm_film_percent": 25, "width_of_hyperbolic_range_eV": 0.0, "absorption_of_a_small_sphere_in_water_um2_per_um3": {"400 to 700 nm": 17, "700 to 1350 nm": 4.1}, "mean_interband_ε2_from_800_to_2500_nm": 45}, "structure": {"cell": {"a": 9.262, "b": 4.101, "c": 9.349, "beta": 91.54}, "sites": [["Hf", "2a", 0, 0, 0], ["Au", "2d", 0, 0.5, 0.5], ["Au", "4i", 0.0993, 0, 0.2978], ["Au", "4i", 0.2025, 0, 0.5991], ["Au", "4i", 0.2985, 0, 0.9032], ["Au", "4i", 0.4066, 0, 0.1987]], "relaxed_in": "r²SCAN", "starting_structure": "a calculated one from the Materials Project"}, "ground_state": {"method": "r²SCAN", "program": "dft", "energy_above_hull_meV_per_atom": 19, "magnetic_order": "none"}, "notes_on_the_results": {"notes": ["The free electrons' plasma energy is 4.70 eV (5.1 at 19° from a, 4.8 along b and 4.2 at 20° from c). The plasmon is given for light polarised in the direction in which the crystal conducts best. That polarisation's ε₁ first rises through zero at 10.39 eV, but with an ε₂ of 2.4 that is too damped to count as a plasmon. With such a loss a zero counts only if its width is under a fifth of its energy, and this one's width is more than that energy. That polarisation has no plasmon up to 23 eV.", "For light polarised in the direction in which the crystal conducts best, the ε₂ of the transitions between bands is already over 1 at 0.3 eV, the lowest energy that is looked at, so no onset is given.", "At 633 nm, depending on the polarisation, the reflectance runs from 57 to 66%, a contrast of 9 points.", "The absorption of a small sphere of it in water has no strong, clear peak between 0.5 and 5 eV, but rises to 66 μm² per μm³ by 5 eV. The sphere's plasmon needs ε₁ near −3.5 and a small ε₂.", "From 7.06 eV to 7.33 eV, ε₁ is negative for one polarisation and positive for another, and that is the widest of several such stretches. But to count as hyperbolic it has to be larger in size than ε₂ in both, and no such range is 0.05 eV wide. Within that stretch it comes nearest at 7.20 eV, where ε is −0.28 + 4.5i at 19° from a and 0.05 + 4.7i at 21° from c."]}, "run_times": {"this_property": ["r²SCAN single point with independent-particle optics (10 atoms, 384 k-points, 192-point k-mesh for the optics, 158 bands, k·p interpolation between the k-points): 52 s on 16 vCPUs (AMD EPYC)."]}}